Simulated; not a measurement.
{"step": "Ru(acac)2(CO)2* → Ru(acac)(CO)2* + acac*", "covered_by": "H*, 15 in the cell, or 8.9 a nm²", "abbreviations": {"acac": "acetylacetonate, C5H7O2"}, "face": "Ru(10-15)", "about": "Part of a network of reactions for the thermal atomic layer deposition of Ru on itself. The slab was cut from the crystal at rev-vdW-DF2's lattice (a = 2.711, c = 4.276 Å), and is 7.2 Å thick, with its lowest 50% of atoms held. It has narrow (0001) terraces, between steps of both close-packed sorts. In rev-vdW-DF2's tests of this slab with Cl, CO and an adatom, a finer k-mesh than the energies' moved an energy of adsorption by up to 0.01 eV (0.6%), a wider cell (where the site was the same) by 0.01 eV (0.6%), and more held layers by 0.13 eV (7.0%), where the percentages are of those energies' mean size.", "method": "Plane-wave PAW DFT in our DFT code. rev-vdW-DF2 made the structures and vibrations, from starts that learned potentials proposed, and r²SCAN+rVV10, optB88-vdW and RPBE are single points on those structures. optB88-vdW is close kin to rev-vdW-DF2, so their agreement shows little. RPBE has no dispersion, so it binds large fragments too weakly, to the slab and to each other. A star marks what is adsorbed. Energies are electronic, with no zero-point energy unless they say so. PET-MAD ran with D3 dispersion. The slab is Ru100, with its lowest 50 atoms held, in a cell of 1.69 nm² by 27.5 Å, with a dipole correction. Its k-mesh is 2×2 shifted for structures and 2×2 shifted for energies, which are extrapolated from a Gaussian smearing of 0.2 eV. Each energy had a search for lower electronic states. rev-vdW-DF2's also tested for a magnet, and the other methods have spin only where it found one. In a bond or a structure the slab's atoms are marked (s) and the layer's (l), and z is from the slab's highest atom under the layer alone. Atoms count as bonded within 1.22 times the sum of their covalent radii plus 0.1 Å, and hollows of different stacking aren't told apart. Wavenumbers are with the slab held still, so by the reduced mass the stretch of a bond to one of its atoms is too low, by up to about half where that atom is much the lighter. The layer is held still too, so the stretch of a heavy atom's bond to one of its light atoms can be several times too low. The layer's copies are spectators, and whatever the equation names is added to them. Every structure has that same count, which stay whole on the slab but are arranged anew, and its energy is taken against the layer alone, as its own search arranged it, which needn't be the lowest way. What is added can squeeze the spectators into the rest of a small cell, which can cost more than on a wide face at this coverage. Only a metal atom that is added, bare or in a complex, may bond to spectators, and not if one of its ligands is their like. Any other bond to one counts as another species, and so as another step. Whether such a layer would form, or last at a process's temperature, isn't tested here. Each reactant and product is at its lowest found, in a cell of its own with the whole layer. But Ru(acac)2(CO)2* was sought by landing the free molecule, so a lower form may lie behind a barrier. A path may pass through such a form, and the values still count from the given one.", "the_layer_alone_in_rev-vdW-DF2": {"copies_by_their_bonds": {"H to 2 Ru": 10, "H to 3 Ru": 5}}, "search": "The learned potential PET-MAD began 32 scans, tried tops in 96 further arrangements of the spectators, and refined the lowest. A further search put DFT's top on the clean face among the spectators. DFT tried only the lowest few paths, and a lower one may exist. Moves between sites, of the spectators too, are taken to be faster than the step.", "known_errors": ["Against 15 barriers of small molecules on Ru, Rh, Ir and NiAl, derived from measurements (three are those of functionals that match molecular beams, one of them RPBE), the mean absolute error was 0.41 eV (46% of the mean size) in rev-vdW-DF2, 0.50 (55%) in r²SCAN+rVV10, 0.35 (39%) in optB88-vdW and 0.16 (18%) in RPBE. On average rev-vdW-DF2 put the 7 from the gas 0.56 eV (77%) too low, the 5 splittings on the surface 0.29 eV (31%) too low and the 3 recombinations 0.28 eV (22%) too high. In rev-vdW-DF2, 29 differences between them of over 0.2 eV (0.87 on average) were 58% off, and 86% had the right sign. So rev-vdW-DF2 missed our pass mark (0.2 eV and 25%, with differences under 50% off and 85% right in sign). RPBE met it. Trends between faces are barely tested. No measured case had a halogen, a precursor or a large ligand, or was on Mo or a silicide.", "In all 26 whole reactions that were checked against tabulated enthalpies (of metal halides, carbonyls and RuO₄), all four methods put the way from the gaseous precursor to the film too far uphill, by a mean 1.6 to 1.9 eV a molecule (47% to 57% of the mean size). Their spread doesn't show this error, and how it's shared among the steps is unknown.", "That check is of clean faces. Among spectators only two values were checked, water's binding among O on Ru and CO's barrier to burning among O on Rh (with 0.44 of a layer, against the measured 0.5), and the mean absolute error was 0.18 eV (20% of the mean size) in rev-vdW-DF2, 0.33 (37%) in r²SCAN+rVV10, 0.18 (21%) in optB88-vdW and 0.27 (30%) in RPBE. These are too few for a pass.", "A lower arrangement may exist. A fragment that is no step's reactant has seldom had such a start.", "Of 161 random states and tops on covered faces, a search twice as long from another seed found one lower by over 0.1 eV for 29 (18%), by 1.12 eV at most, and only a higher one for 25. It found one for 1 of the 2 that had none.", "In 14 random cases with no spin in the narrower cells, VASP's r²SCAN+rVV10 gave the saddles' heights over their two ends within 0.008 eV of this program's on average (1.0% of their mean size), and 0.04 eV at worst."], "outcome": "The top is a saddle that was converged on DFT's forces, with a negative curvature along its mode. DFT relaxations from its two sides gave the structures before and after it. Those could stop at 0.05 eV/Å, so either may be a shelf and no true minimum. It's the highest point of a path of several stages, not all of which DFT followed. The reactants are still whole on both sides of this saddle, so it only changes how they're bound. A further search went on from there towards the products, and its top lies 0.61 eV lower in rev-vdW-DF2.", "top_above_the_reactants_eV": {"covered": {"rev-vdW-DF2": 0.57, "r²SCAN+rVV10": 0.53, "optB88-vdW": 0.67, "RPBE": 1.18, "range": "0.65 eV, 88% of their mean size (0.14 eV without RPBE)"}, "clean": {"rev-vdW-DF2": 0.28, "r²SCAN+rVV10": 0.12, "optB88-vdW": 0.22, "RPBE": 0.6}}, "top_above_the_free_molecule_eV": {"covered": {"rev-vdW-DF2": -1.99, "r²SCAN+rVV10": -2.72, "optB88-vdW": -1.8, "RPBE": 2.07, "range": "4.79 eV, 223% of their mean size (0.92 eV without RPBE)", "signs": "differ, but only by RPBE's"}, "clean": {"rev-vdW-DF2": -3.34, "r²SCAN+rVV10": -4.15, "optB88-vdW": -3.31, "RPBE": 0.25}}, "rise_of_the_top_from_the_clean_face_eV": {"rev-vdW-DF2": 1.35, "r²SCAN+rVV10": 1.44, "optB88-vdW": 1.51, "RPBE": 1.83, "range": "0.48 eV, 31% of their mean size (0.16 eV without RPBE)", "signs": "agree"}, "rates": {"about": "By transition-state theory, at kT/h over the highest in free energy of the top and the two sides, with no tunnelling, diffusion or count of equivalent paths. Where two fragments meet, a constant is per site, and is to be multiplied by both coverages. The adsorbate's atoms vibrate harmonically on a rigid slab, with imaginary modes and those under 50 cm⁻¹ raised to that, which understates the entropy of what is loosely bound. They leave out the layer's own vibrations and the entropy of its arrangements. The products apart have no energy here, so no rise to them is counted.", "°C": [200, 300, 400], "forward": {"rev-vdW-DF2_zero_point_change_to_the_top_eV": -0.09, "rev-vdW-DF2_prefactor_over_the_top_at_300_°C_per_s": "2.4e+12", "log10_rate_constant_per_s": {"rev-vdW-DF2": [7.2, 8.1, 8.8], "r²SCAN+rVV10": [7.6, 8.5, 9.1], "optB88-vdW": [6.2, 7.3, 8.1], "RPBE": [0.8, 2.9, 4.3], "range": [6.8, 5.6, 4.8], "range_without_RPBE": [1.4, 1.2, 1.0]}}, "from_the_gas": {"about": "Of an ideal gas that is trapped at every collision, and then either leaves or takes this step, on 15 sites a nm². It assumes a free way to where the path begins, which may be a ready hole in the layer, so the real chance may be orders of magnitude lower.", "collisions_per_site_and_s_at_10_Pa": [4300.0, 3900.0, 3600.0], "log10_chance_per_collision_if_the_way_in_is_free": {"rev-vdW-DF2": [0.0, 0.0, 0.0], "r²SCAN+rVV10": [0.0, 0.0, 0.0], "optB88-vdW": [0.0, 0.0, 0.0], "RPBE": [-30.8, -27.0, -24.4], "range": [30.8, 27.0, 24.4], "range_without_RPBE": [0.0, 0.0, 0.0]}}}, "in_rev-vdW-DF2": {"apart": {"Ru(acac)2(CO)2*": "Ru to 2 Ru; O to 1 Ru (×3); C to 1 Ru (×3)"}, "along_the_path": {"before": {"eV_against_the_top_on_the_structures_mesh": -0.04, "parting_Ru1–O15_Å": 2.32, "bonded": "Ru to 1 Ru; C to 1 Ru (×4); O to 1 Ru (×4); C to 2 Ru"}, "top": {"eV_against_the_top_on_the_structures_mesh": 0.0, "parting_Ru1–O15_Å": 2.43, "bonded": "Ru to 1 Ru; C to 2 Ru; O to 1 Ru (×4); C to 1 Ru (×4)"}, "after": {"eV_against_the_top_on_the_structures_mesh": -1.17, "parting_Ru1–O15_Å": 2.07, "bonded": "Ru to 1 Ru; O to 1 Ru (×5); C to 1 Ru (×6)"}}, "at_the_top": {"bonds_to_the_slab_Å": {"Ru1–Ru(s)": [3.04], "C6–Ru(s)": [2.45, 2.53], "O7–Ru(s)": [2.07], "C8–Ru(s)": [2.2], "O15–Ru(s)": [2.11], "C22–Ru(s)": [2.26], "C24–Ru(s)": [2.11], "O29–Ru(s)": [2.11], "C30–Ru(s)": [2.04], "O31–Ru(s)": [2.15]}, "own_bonds_Å": {"C2–C6": 1.51, "C6–O7": 1.34, "C6–C8": 1.44, "C8–C10": 1.43, "C10–C11": 1.5, "C10–O15": 1.31, "C16–C20": 1.51, "Ru1–O21": 2.26, "C20–O21": 1.26, "C20–C22": 1.45, "C22–C24": 1.48, "C24–C25": 1.51, "Ru1–O29": 2.05, "C24–O29": 1.37, "Ru1–C30": 1.93, "C30–O31": 1.24, "Ru1–C32": 1.82, "C32–O33": 1.16}, "bader_charge_e": -1.16, "bader_charges_e": {"Ru1": 1.08, "C2": 0.03, "C6": 0.54, "O7": -1.04, "C8": -0.12, "C10": 0.66, "C11": 0.0, "O15": -1.11, "C16": 0.01, "C20": 0.81, "O21": -1.11, "C22": -0.15, "C24": 0.43, "C25": 0.03, "O29": -0.99, "C30": 0.56, "O31": -1.08, "C32": 0.98, "O33": -1.1}, "work_function_eV": {"the_layer_alone": 5.58, "with_it": 4.62}, "wavenumbers_cm-1": "79i 52 63 67 70 82 87 95 105 108 128 143 153 156 166 174 182 186 213 216 233 237 255 280 292 311 329 345 366 373 389 415 426 440 450 455 479 490 497 508 529 550 572 584 609 630 660 813 843 861 862 879 913 953 964 975 984 992 995 998 1006 1123 1130 1181 1214 1224 1278 1317 1330 1340 1347 1349 1367 1397 1403 1412 1412 1416 1417 1423 1424 1427 1439 1501 1964 2903 2907 2922 2943 2967 2980 3004 3016 3017 3024 3026 3040 3054 3079", "to_the_nearest_spectators_Å": ["O31–H(l) 2.51", "C8–H(l) 2.57", "H13–H(l) 2.62"], "structure_Å": "Ru1 0.00 0.00 1.90; C2 -3.18 -3.54 2.62; H3 -3.10 -3.36 3.70; H4 -4.07 -3.02 2.24; H5 -3.29 -4.62 2.44; C6 -1.93 -3.00 1.95; O7 -1.86 -1.67 1.82; C8 -0.73 -3.79 1.99; H9 -0.76 -4.70 2.59; C10 0.57 -3.29 1.66; C11 1.77 -3.97 2.26; H12 1.97 -3.47 3.22; H13 2.66 -3.84 1.62; H14 1.60 -5.04 2.43; O15 0.76 -2.14 1.06; C16 4.07 -1.18 3.54; H17 5.06 -0.91 3.16; H18 3.93 -2.27 3.45; H19 4.01 -0.93 4.61; C20 2.96 -0.43 2.84; O21 1.78 -0.84 3.02; C22 3.29 0.76 2.08; H23 4.33 1.07 2.22; C24 2.39 1.93 2.06; C25 2.73 3.12 2.92; H26 2.61 2.86 3.98; H27 3.78 3.42 2.75; H28 2.08 3.97 2.68; O29 1.04 1.76 1.84; C30 -1.60 0.75 1.14; O31 -2.69 1.07 1.63; C32 -0.70 0.40 3.54; O33 -1.18 0.67 4.56; Ru(s) -1.25 0.40 -0.84; Ru(s) -2.50 -1.86 -0.14; Ru(s) -1.17 -4.25 -0.11; Ru(s) 0.07 -2.05 -0.93; Ru(s) 3.28 -0.22 0.04; Ru(s) 2.01 2.15 0.00; Ru(s) -3.80 0.58 -0.14; H(l) -5.04 1.46 0.82; H(l) -1.29 -5.89 0.62; H(l) 5.25 -3.83 1.23"}}, "notes": ["Ru(acac)2(CO)2* is bound differently on the clean face (Ru to 2 Ru; C to 1 Ru (×3); O to 1 Ru (×3); C to 3 Ru), so the two faces' values are of unlike states.", "On the clean face, the reactants are still whole on both sides of the saddle, so it only changes how they're bound.", "In RPBE the reactant lies above the free molecule at this structure, so barriers and rates from that state mean little there."], "doubts": ["The barrier to getting through the layer from the gas has no estimate here, and may be what limits this step.", "Some of these results are doubtful; see the notes after them."], "notes_on_the_results": {"doubts": ["In rev-vdW-DF2 1 of 5 starts of Ru(acac)2(CO)2* on the clean face didn't stay as they were. The lowest of those became Ru(acac)2(CO)* + CO*, 0.40 eV below the given state, which may be short-lived."]}, "run_times": ["a search for a fragment's layers with the learned potential PET-MAD (140 atoms): 1,670 s on 16 vCPUs (AMD EPYC).", "anneals by molecular dynamics, and relaxations with a learned potential, and not DFT (115 atoms): 128 s on one shared H100.", "relaxations with a learned potential, and not DFT (115 atoms): 2 s on one shared H100.", "rev-vdW-DF2 relaxation of a slab in our DFT code, 4 runs (115 atoms): 93 to 295 s each on 16 vCPUs (AMD EPYC, Intel Xeon).", "rev-vdW-DF2 single point on a slab in our DFT code, with a search for lower electronic states, 4 runs (115 to 148 atoms): 50 to 1,306 s each on 16 vCPUs (AMD EPYC, Intel Xeon).", "a search for a fragment's poses with the learned potential PET-MAD (133 atoms): 3,093 s on 16 vCPUs (AMD EPYC).", "a search for a step's saddles with the learned potential PET-MAD, 4 runs (133 to 148 atoms): 1,135 to 4,676 s each on 16 vCPUs (Intel Xeon).", "a search for a fragment's poses among spectators with the learned potential PET-MAD (148 atoms): 1,641 s on 16 vCPUs (AMD EPYC).", "rev-vdW-DF2 search for a saddle and its ends in our DFT code, with the learned potential PET-MAD choosing the steps, 2 runs (148 atoms): 2,731 to 4,357 s each on 16 vCPUs (AMD EPYC, Intel Xeon).", "r²SCAN+rVV10 single point on a slab in our DFT code, with a search for lower electronic states, 2 runs (115 to 148 atoms): 251 to 710 s each on 16 vCPUs (AMD EPYC, Intel Xeon).", "optB88-vdW single point on a slab in our DFT code, with a search for lower electronic states, 2 runs (115 to 148 atoms): 70 to 139 s each on 16 vCPUs (AMD EPYC, Intel Xeon).", "RPBE single point on a slab in our DFT code, with a search for lower electronic states, 2 runs (115 to 148 atoms): 74 to 104 s each on 16 vCPUs (Intel Xeon).", "rev-vdW-DF2 force constants of an adsorbate by finite differences in our DFT code, 6 runs (148 atoms): 2,348 to 4,669 s each on 16 vCPUs (Intel Xeon)."]}